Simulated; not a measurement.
{"formula": "Ba2PdGa", "space_group": "R3m", "property": "relaxed structure and formation energy", "method": {"name": "r²SCAN+rVV10", "program": "dft", "known_error": "On layered crystals in our tests, it missed measured formation enthalpies by 0.08 eV per atom and volumes by 1.9% on average. Its competing phases and elements may have used one too. Put on one zero, their energies agreed within 0.13 meV per atom in nine of ten, but about one magnetic run in fifty ended in another state."}, "notes": ["A learned potential took the relaxation's first steps, and DFT finished it. No distortion of lower symmetry was looked for, except any that an order of spins or orbitals brings, so the crystal may be unstable against one.", "The hull is built from a list of measured and predicted phases of these elements, in the same method. Most of those were relaxed by a learned potential and then loosely by DFT, which in a few left the potential's cell as it was.", "In our tests the cohesive energies of 22 transition metals missed by 0.4 eV per atom on average, and a compound carries its elements' errors in proportion.", "The states at the Fermi level are averaged over about 0.1 eV.", "A label such as Ba1 counts that element's sites, in the structure's order.", "Our list of phases has no other structure of this formula, so none was compared."], "caution": "Some of these results are doubtful; see the notes after them.", "values": {"formation_energy_eV_per_atom": -0.534, "energy_above_hull_meV_per_atom": 6, "cohesive_energy_eV_per_atom": 3.52, "band_gap_eV": 0.0, "states_at_fermi_level_per_eV_per_atom": 0.73, "unenhanced_sommerfeld_coefficient_mJ_per_K2_per_mol_of_atoms": 1.71, "density_g_per_cm3": 4.92, "volume_Å3_per_atom": 38.06, "magnetic_order": "ferromagnetic", "kind_of_order_is_decided_in_this_method": false, "net_moment_μB_per_formula_unit": 0.75, "dimensions_of_bonding": 2, "is_polar": true, "nearest_neighbours_Å": {"Pd–Ga": 2.6, "Ba–Ga": 3.37, "Ba–Pd": 3.37}, "neighbours": {"Ba1": "3 Ga at 3.37 Å and 3 Pd at 3.37 Å", "Ba2": "3 Pd at 3.37 Å and 3 Ga at 3.37 Å", "Pd": "3 Ga at 2.60 Å and 6 Ba at 3.37 Å", "Ga": "3 Pd at 2.60 Å and 6 Ba at 3.37 Å"}, "lowest_mixture_of_other_formulas": [{"formula": "Ba5Pd2Ga", "space_group": "I4/mcm", "share_of_atoms": 0.483, "formation_energy_eV_per_atom": -0.438, "structure_is_by_analogy": true}, {"formula": "BaPdGa", "space_group": "P2_13", "share_of_atoms": 0.388, "formation_energy_eV_per_atom": -0.69, "structure_is_from": "Alexandria"}, {"formula": "Ba8Ga7", "space_group": "P2_13", "share_of_atoms": 0.129, "formation_energy_eV_per_atom": -0.473, "structure_is_from": "the Materials Project"}], "energy_above_that_mixture_meV_per_atom": 6}, "structure": {"cell": {"a": 4.511, "c": 25.917}, "sites": [["Ba", "3a", 0, 0, 0], ["Ba", "3a", 0, 0, 0.1651], ["Pd", "3a", 0, 0, 0.4159], ["Ga", "3a", 0, 0, 0.7492]], "relaxed_in": "r²SCAN+rVV10", "before_relaxation": {"source": "a calculated one from the Alexandria database", "space_group": "R3m", "cell": {"a": 4.58, "c": 25.658}, "sites": [["Ba", "3a", 0, 0, 0], ["Ba", "3a", 0, 0, 0.1675], ["Pd", "3a", 0, 0, 0.4171], ["Ga", "3a", 0, 0, 0.7503]]}}, "notes_on_the_results": {"notes": ["The strongest bonds, judged by their lengths, form layers, and the shortest contact between those is Ba–Ba at 5.08 Å.", "The formation energy is relative to bcc Ba, fcc Pd (ferromagnetic in r²SCAN+rVV10, unlike the real metal; the moments lower it by about 10 meV per atom) and α-Ga.", "The relaxed crystal is itself among the listed phases, one from Alexandria.", "The magnetic order is undecided, since no order with opposed spins was tried. DFT often gives a metal weak moments that the real one lacks, so this one's may not be real."]}, "run_times": {"relaxation_and_ground_state": ["The learned potential PET-MAD, first guess at the structure, which DFT may not use (4 atoms): 12 s on 4 vCPUs (AMD EPYC).", "r²SCAN+rVV10 single point, 4 runs (4 atoms): from 9 s (256 k-points, light settings) to 24 s (256 k-points, spin-polarised, light settings) on 4 vCPUs (AMD EPYC), summing to 62 s.", "r²SCAN+rVV10 relaxation, 3 runs (4 atoms): from 22 s (1,350 k-points, 5 steps) to 57 s (1,350 k-points, spin-polarised, 4 steps) on 16 vCPUs (AMD EPYC), summing to 1.7 min.", "r²SCAN+rVV10 single point with band energies (4 atoms, 1,350 k-points, bands at 156 k-points, spin-polarised): 36 s on 16 vCPUs (AMD EPYC).", "Together these used 42 vCPU-minutes."]}}